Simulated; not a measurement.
{"formula": "Ag3VO4", "space_group": "C2/c", "property": "an insulator's quasiparticle gap, as photoemission measures it", "method": {"name": "G₀W₀, starting from the crystal as relaxed in r²SCAN", "program": "dft", "settings": {"start": "HSE06"}, "as_run": ["G₀W₀ from HSE06, by the DFT code, on the structure that r²SCAN relaxed in the DFT code, with the screening's full dependence on frequency and without spin–orbit coupling or phonons."], "by_quantity": ["band gap, least direct gap: G₀W₀ from HSE06"], "in_general": "One step of many-body perturbation theory corrects a starting functional's band edges for screened exchange and correlation. Excitons, phonons and spin–orbit coupling, which usually lower absorption edges, are left out. Started from r²SCAN it averaged 0.1 eV above 24 simple solids' measured gaps, and started from HSE06 0.3, scattering by 0.2. Those tests extrapolated the basis, where this calculation takes the DFT code's correction for it, and their errors needn't hold where compact d or f levels form a band edge. The DFT code calculates the quasiparticle levels. Our own scripts extrapolate them in k-points, apply the DFT code's correction for the incomplete basis, interpolate the corrections onto the crystal's denser bands, and for heavy atoms may estimate spin–orbit coupling from its effect in r²SCAN."}, "notes": ["G₀W₀ from HSE06, by the DFT code, on the structure that r²SCAN relaxed in the DFT code, with the screening's full dependence on frequency and without spin–orbit coupling or phonons."], "caution": "Some of these results are doubtful; see the notes after them.", "values": {"band_gap_by_G₀W₀_from_HSE06_in_eV": 2.7, "least_direct_gap_by_G₀W₀_from_HSE06_in_eV": 3.07, "excess_of_the_least_direct_gap_over_the_band_gap_by_G₀W₀_from_HSE06_in_eV": 0.38}, "structure": {"cell": {"a": 10.083, "b": 4.986, "c": 10.202, "beta": 115.64}, "sites": [["Ag", "4a", 0, 0, 0], ["Ag", "8f", 0.2378, 0.4528, 0.0945], ["V", "4e", 0, 0.5358, 0.25], ["O", "8f", 0.0931, 0.3329, 0.3979], ["O", "8f", 0.1207, 0.2653, 0.7127]], "relaxed_in": "r²SCAN", "starting_structure": "a measured one from the Crystallography Open Database"}, "notes_on_the_results": {"notes": ["Band gap by G₀W₀: 2.70 eV, indirect, from a point near k = (0, 0.59, 0) to Γ. The least direct gap is 3.07 eV, at a point near k = (0, 0.33, 0). Here k is in the reciprocal axes of the conventional cell.", "In HSE06, G₀W₀'s two edge states lie 2.04 eV apart. With bare exact exchange in place of HSE06's exchange and correlation they would lie 8.9 eV apart, so screening takes back 6.2 eV. The quasiparticles' weights Z are 0.77 at the top and 0.81 at the bottom.", "Convergence: 32 k-points, with the screening and the empty bands cut off at 100 eV, give an unconverged 2.23 eV between the final edge states. Extrapolating the mesh, from 15 and 32 points, changes that by −0.01 eV. The DFT code's own correction for the incomplete basis, taken from two further runs on that finer mesh, one without it and one with it and with the program's own choice of bands and screening cutoff, changes those states' separation by +0.47 eV. An edge lies between the mesh's points, where the correction is interpolated. The numerical error is about ±0.25 eV, mostly from the basis. That error's share from the basis isn't measured for this crystal, but is taken as 40% of the correction, and at least 0.25 eV.", "The compact d levels of Ag and V converge very slowly with the basis in GW, so where they form a band edge, the gap rests on the DFT code's correction for that basis, and may be off by a few tenths of an eV. But its accuracy isn't established for V, where the error may be larger. Spin–orbit coupling changes r²SCAN's gap by under 0.02 eV."], "on_the_method": {"caveats": ["The compact d levels of Ag and V converge very slowly with the basis in GW, so where they form a band edge, the gap rests on the DFT code's correction for that basis, and may be off by a few tenths of an eV. But its accuracy isn't established for V, where the error may be larger.", "An edge lies between the mesh's points, where the correction is interpolated. The numerical error is about ±0.25 eV, mostly from the basis. That error's share from the basis isn't measured for this crystal, but is taken as 40% of the correction, and at least 0.25 eV."], "uncertainty_of_the_calculation": {"band gap": "0.25 eV"}}}, "run_times": {"this_calculation": ["G₀W₀@HSE06 quasiparticle energies with their ground state, 2 runs (16 atoms, 619 bands, 100 eV screening cutoff): 50 s (15 k-points) and 81 s (32 k-points) on 16 vCPUs (Intel Xeon).", "G₀W₀@HSE06 quasiparticle energies without the basis correction, with their ground state (16 atoms, 32 k-points, 619 bands, 100 eV screening cutoff): 1.9 min on 16 vCPUs (Intel Xeon).", "G₀W₀@HSE06 quasiparticle energies with the basis correction, with their ground state (16 atoms, 32 k-points, 424 bands, 100 eV screening cutoff): 97 s on 16 vCPUs (Intel Xeon).", "r²SCAN single point with band energies, 2 runs (16 atoms, 50 k-points): 12 s (bands at 11 k-points) and 15 s (bands at 3 k-points) on 4 vCPUs (Intel Xeon).", "r²SCAN+SOC single point with band energies (16 atoms, 50 k-points, with a search for the band edges over many further k-points): 37 s on 16 vCPUs (Intel Xeon).", "Together these used 1.7 vCPU-hours."]}}